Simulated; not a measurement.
{"guest": "Ga", "face": "γ-TiAl(110)", "about": "Ga in place of Al, from the face inwards. That bears on whether it gathers at the face of a growing film of TiAl, or is buried in it. The face was cut from the crystal with a = 2.81, c = 4.06 Å, with Al outermost. Its indices are those of the usual four-atom cell, whose a is √2 times that one. In r²SCAN+rVV10 a thinner clean slab has a lower magnetic state, which isn't used.", "method": "Plane-wave PAW DFT in VASP 6.6.1, with its usual datasets at 450 eV. rev-vdW-DF2 made the structures, from the proposals of the learned potential PET-MAD. RPBE, BEEF-vdW and r²SCAN+rVV10 are single points on those, with all lengths scaled to each one's own lattice. The face is an ideal one, in a small cell with no other defect, and energies are electronic unless they say otherwise. The slab is Al30Ti24, 11.2 Å thick with its lowest 18 atoms held, in a cell of 0.68 nm² by 24.7 Å. Its k-mesh is 3×3 for structures and 4×4 shifted for energies, which are extrapolated from a Gaussian smearing of 0.2 eV, and have a dipole correction. The slab's runs have no spin, and each state was tested for a magnet from one start in rev-vdW-DF2. Against rev-vdW-DF2's, lengths are +1.2% in RPBE, +0.4% in BEEF-vdW, +0.0% in r²SCAN+rVV10. The guest is counted from GaH3 less 3/2 H2, in the gas, and the atom that it replaces from solid Al, which needn't be in equilibrium with this compound.", "search": "One Al atom was replaced in each of 3 of its planes. At each site, PET-MAD relaxed 32 starts up to 1.5 Å off the site, and DFT the lowest one or two that stayed within 2.4 Å of it and left the other atoms on theirs. Any structure in which whole planes of the film had slid was set aside, even if lower, since these values are for the unfaulted film. The guest may be lower between the atoms, on top of the face, or where a neighbour has filled the site, none of which is sought here, and nor is any barrier.", "known_errors": ["Our check against measurements, mostly quoted ones, had only lone atoms in pure metals, with no halogen and only two on a lattice site. It added the interstitials' zero-point energies. For the deepest H's energy against the enthalpy of solution in the bulk, in 14 cases (H), rev-vdW-DF2 was off by a mean 0.11 eV (24% of their mean size), and by 21% in the changes between them, which met our mark. The first figure is 42% in RPBE, 52% in BEEF-vdW and 23% in r²SCAN+rVV10. For the face's state against the deepest, beside the enthalpy of segregation, in 15 cases (C, S, Si and H), rev-vdW-DF2 was off by a mean 0.29 eV (23% of their mean size), and by 56% in the changes between them, which missed our mark. The first figure is 25% in RPBE, 25% in BEEF-vdW and 30% in r²SCAN+rVV10. Those on a lattice site were off by 0.70 eV (50%) and 0.75 eV (79%), against measurements that we had marked beforehand as weak.", "In random samples, the differences between a case's states and tops moved by a mean 0.01 eV (1% of their mean size) and at most 0.10 eV, in 174 cases, with two more k-points each way in rev-vdW-DF2. Lone atoms' formation energies then moved by a mean 0.01 eV (1% of their mean size) and at most 0.14 eV, in 171 cases. The Bader charges' grid wasn't tested.", "Our DFT code, a second code with its own datasets, differed on the energies between states and tops by a mean 0.02 eV (1% of their mean size) and at most 0.14 eV, in 122 cases, and in r²SCAN+rVV10 by a mean 0.02 eV (1% of their mean size) and at most 0.15 eV, in 122 cases. It didn't repeat the formation energies.", "On lattice sites, a larger slab moved those differences in rev-vdW-DF2 by a mean 0.11 eV (13% of their mean size) and at most 0.53 eV, in 18 cases, and the formation energies by a mean 0.09 eV (5% of their mean size) and at most 0.59 eV, in 20 cases.", "Between the atoms, a larger slab moved those differences in rev-vdW-DF2 by a mean 0.08 eV (4% of their mean size) and at most 0.37 eV, in 9 cases, and the formation energies by a mean 0.05 eV (4% of their mean size) and at most 0.20 eV, in 9 cases.", "With three times the starts, on the same potential, 1 of 119 states and 1 of 15 tops were new or over 0.05 eV lower."], "sites": [{"site_under_the_outermost_atoms_Å": 0.0, "the_guest_lies": "in the site", "formation_energy_eV": {"rev-vdW-DF2": -1.75, "RPBE": -1.44, "BEEF-vdW": -1.65, "r²SCAN+rVV10": -1.83, "range": "0.39 eV, 23% of their mean size", "signs": "agree"}, "energy_over_that_at_5.5_Å_eV": {"rev-vdW-DF2": -0.1, "RPBE": -0.19, "BEEF-vdW": -0.22, "r²SCAN+rVV10": -0.08, "range": "0.14 eV, 95% of their mean size", "signs": "agree"}, "in_rev-vdW-DF2": {"move_off_the_site_Å": 0.07, "height_over_the_clean_face's_outermost_atoms_Å": -0.07, "nearest_neighbours_Å": {"Al": [2.7, 2.8, 2.8], "Ti": [2.75, 2.75, 2.75, 2.75]}, "bader_charge_e": -0.91, "largest_move_of_a_film_atom_Å": 0.03, "it_and_its_neighbours_Å": "Ga 0.00 0.00 -0.07; Al 0.00 0.00 -2.77; Ti 2.37 -0.66 -1.31; Ti -2.37 0.66 -1.31; Ti 1.46 1.98 -1.31; Ti -1.46 -1.98 -1.31; Al 0.91 -2.65 0.00; Al -0.92 2.65 0.00"}}, {"site_under_the_outermost_atoms_Å": 2.7, "the_guest_lies": "in the site", "formation_energy_eV": {"rev-vdW-DF2": -1.63, "RPBE": -1.23, "BEEF-vdW": -1.41, "r²SCAN+rVV10": -1.72, "range": "0.49 eV, 33% of their mean size", "signs": "agree"}, "energy_over_that_at_5.5_Å_eV": {"rev-vdW-DF2": 0.02, "RPBE": 0.02, "BEEF-vdW": 0.02, "r²SCAN+rVV10": 0.03, "range": "0.01 eV, of values near zero", "signs": "too near zero to tell"}, "in_rev-vdW-DF2": {"move_off_the_site_Å": 0.01, "height_over_the_clean_face's_outermost_atoms_Å": -2.75, "nearest_neighbours_Å": {"Al": [2.74, 2.81, 2.81, 2.82], "Ti": [2.83, 2.83, 2.83, 2.83, 2.84, 2.84, 2.84, 2.85]}, "bader_charge_e": -1.21, "largest_move_of_a_film_atom_Å": 0.01, "it_and_its_neighbours_Å": "Ga 0.00 0.00 -2.75; Al 0.00 0.00 -0.01; Al 0.00 0.00 -5.56; Al 0.92 -2.66 -2.74; Al -0.92 2.66 -2.74; Ti 1.45 1.98 -4.16; Ti -2.37 0.66 -4.16; Ti 2.37 -0.66 -4.16; Ti -1.45 -1.98 -4.16; Ti 2.37 -0.66 -1.32; Ti -1.46 -1.98 -1.32; Ti -2.37 0.66 -1.32; Ti 1.46 1.99 -1.32"}}, {"site_under_the_outermost_atoms_Å": 5.5, "the_guest_lies": "in the site", "formation_energy_eV": {"rev-vdW-DF2": -1.65, "RPBE": -1.25, "BEEF-vdW": -1.43, "r²SCAN+rVV10": -1.75, "range": "0.50 eV, 33% of their mean size", "signs": "agree"}, "in_rev-vdW-DF2": {"move_off_the_site_Å": 0.0, "height_over_the_clean_face's_outermost_atoms_Å": -5.55, "nearest_neighbours_Å": {"Al": [2.81, 2.81, 2.81, 2.81], "Ti": [2.82, 2.82, 2.82, 2.82, 2.82, 2.82, 2.82, 2.83]}, "bader_charge_e": -1.21, "largest_move_of_a_film_atom_Å": 0.01, "it_and_its_neighbours_Å": "Ga 0.00 0.00 -5.55; Al 0.00 0.00 -8.35; Al 0.00 0.00 -2.74; Al 0.92 -2.66 -5.55; Al -0.92 2.66 -5.55; Ti -1.46 -1.98 -4.16; Ti 2.37 -0.66 -4.16; Ti 1.46 1.98 -4.16; Ti -2.37 0.66 -4.16; Ti 1.46 1.98 -6.93; Ti -1.46 -1.99 -6.93; Ti -2.37 0.66 -6.93; Ti 2.37 -0.66 -6.93"}}], "run_times": ["rev-vdW-DF2 single points on a crystal at several volumes in VASP, 2 runs (1 to 2 atoms): 267 to 364 s each on 16 vCPUs (AMD EPYC, Intel Xeon).", "RPBE single points on a crystal at several volumes in VASP, 2 runs (1 to 2 atoms): 19 to 44 s each on 16 vCPUs (AMD EPYC).", "BEEF-vdW single points on a crystal at several volumes in VASP, 2 runs (1 to 2 atoms): 256 to 347 s each on 16 vCPUs (AMD EPYC, Intel Xeon).", "r²SCAN+rVV10 single points on a crystal at several volumes in VASP, 2 runs (1 to 2 atoms): 100 to 143 s each on 16 vCPUs (AMD EPYC).", "a search with the learned potential PET-MAD, 4 runs (54 atoms): 30 to 42 s each on 16 vCPUs (AMD EPYC, Intel Xeon).", "rev-vdW-DF2 relaxation of a slab in VASP, with the learned potential PET-MAD choosing the steps, 5 runs (54 atoms): 522 to 1,451 s each on 16 vCPUs (AMD EPYC, Intel Xeon).", "rev-vdW-DF2 single point on a slab in VASP, with Bader's charges by critic2, 4 runs (54 atoms): 467 to 791 s each on 16 vCPUs (AMD EPYC, Intel Xeon).", "RPBE, BEEF-vdW and r²SCAN+rVV10 single points on a slab in VASP, 4 runs (54 atoms): 3,269 to 5,443 s each on 16 vCPUs (AMD EPYC, Intel Xeon).", "rev-vdW-DF2 test for spin in VASP, 4 runs (54 atoms): 1,442 to 2,980 s each on 16 vCPUs (AMD EPYC).", "rev-vdW-DF2 relaxation of a molecule, and its single points in four functionals, in VASP, 2 runs (2 to 4 atoms): 132 to 321 s each on 16 vCPUs (AMD EPYC)."]}